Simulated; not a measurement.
{"formula": "Hf2Ni6Pt", "space_group": "C2/m", "property": "electric field gradients and quadrupole couplings", "method": {"name": "r²SCAN", "program": "our DFT code", "known_error": "These runs use's own PAW data, which differ from the ground state's."}, "notes": ["The gradients are for atoms at rest. Vzz is the tensor's principal value of largest size. A coupling is the size of eQVzz/h, for the isotope's tabulated quadrupole moment Q (Stone, IAEA, INDC(NDS)-0833, 2021). A site's number counts its element's sites in the structure's order.", "Spin–orbit coupling is left out, which can move the gradients at and beside Hf and Pt. In our tests it moved some heavy elements' by next to nothing, and Bi's in Bi₂Se₃ by over half.", "We haven't compared a gradient at Pt with measurement, so the known error doesn't cover it."], "caution": "Some of these results are doubtful; see the notes after them.", "values": {"sites": {"Hf": {"Vzz_1e21_V_per_m2": 8.5, "asymmetry": 0.81, "isotope": "177Hf", "quadrupole_coupling_size_MHz": 693, "highest_NQR_line_MHz": 138}, "Ni1": {"Vzz_1e21_V_per_m2": -3.76, "asymmetry": 0.37, "isotope": "61Ni", "quadrupole_coupling_size_MHz": 14.7, "highest_NQR_line_MHz": 7.53}, "Ni2": {"Vzz_1e21_V_per_m2": 2.07, "asymmetry": 0.98, "isotope": "61Ni", "quadrupole_coupling_size_MHz": 8.11, "highest_NQR_line_MHz": 4.65}, "Pt": {"Vzz_1e21_V_per_m2": -24.4, "asymmetry": 0.71, "Vzz_axis": "along b"}}}, "structure": {"cell": {"a": 4.603, "b": 8.556, "c": 6.304, "beta": 107.3}, "sites": [["Hf", "4i", 0.3806, 0, 0.7202], ["Ni", "4e", 0.25, 0.25, 0], ["Ni", "8j", 0.1394, 0.1692, 0.3487], ["Pt", "2a", 0, 0, 0]], "relaxed_in": "r²SCAN", "starting_structure": "a calculated one, made by putting other elements into a structure from the Materials Project or the Crystallography Open Database and relaxing it with the learned potential PET-OMat"}, "ground_state": {"method": "r²SCAN", "program": "our DFT code", "energy_above_hull_meV_per_atom": 81, "magnetic_order": "none"}, "notes_on_the_results": {"notes": ["By Löwdin's projections in our DFT code, Pt's d orbitals hold 8.95 electrons, and dxy + dx²−y² − (dxz + dyz)/2 − dz² is −0.02, with z along the axis of Vzz. These counts move charge from anions to cations, so they compare only between sites with like neighbours, and to about 0.03 electron. A positive imbalance makes Vzz more positive, but uneven p orbitals, which aren't counted, often outweigh it.", "The gradient at Pt is what is left of large parts that cancel.", "The gradient at Ni1 and Ni2 is less sure than the known error says. In our repeats of gradients over 0.3 × 10²¹ V/m² that passed our other checks, our DFT code's and VASP's sizes differed by over a quarter at 17 of 48 sites of Ni, against 4% of the sites of most other elements.", "At Hf, Ni1 and Ni2, a coarser mesh of k-points may change the gradient by up to a quarter, or by 0.04 × 10²¹ V/m² where it is small.", "Where the asymmetry is near 1, Vzz's sign and axis say little."]}, "run_times": {"this_property": ["Our DFT code, r²SCAN single point with electric field gradients (9 atoms, 3,300 k-points): 96 s on 16 vCPUs (Intel Xeon).", "Our DFT code, r²SCAN single point with electric field gradients on a coarser k-mesh as a check (9 atoms, 1,728 k-points): 35 s on 16 vCPUs (Intel Xeon).", "Our DFT code, r²SCAN single point (9 atoms, 756 k-points): 33 s on 16 vCPUs (AMD EPYC).", "Together these used 44 vCPU-minutes."]}}